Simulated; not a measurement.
{"formula": "Sr2Ag4SnGe3", "space_group": "P-4m2", "property": "Bader charges", "method": {"name": "r²SCAN, with Bader's analysis of the density", "program": "our DFT code", "known_error": "In our tests on over 100 crystals, our DFT code's and VASP's mean charges of an element differed by 0.01 e in the median, and by about 0.3 e at most, in perchlorates, where our DFT code's match a calculation with all the electrons."}, "notes": ["Sites are numbered by element in the order of the structure's list, and are given only where an element's atoms differ by 0.05 e or more.", "A Bader charge is not an oxidation state: in a salt it's usually smaller, and in an alloy it also counts how the atoms share the space.", "Our own script averages the atoms' charges, and gives any maximum of the density on a bond between two like atoms of a non-metal or metalloid to those atoms.", "Electrons between the atoms, as in an electride, count as an atom's unless the density has a maximum there.", "The values leave out spin–orbit coupling."], "structure": {"cell": {"a": 4.47, "c": 11.333}, "sites": [["Sr", "2g", 0, 0.5, 0.2363], ["Ag", "1a", 0, 0, 0], ["Ag", "1b", 0.5, 0.5, 0], ["Ag", "2g", 0, 0.5, 0.6463], ["Sn", "1c", 0.5, 0.5, 0.5], ["Ge", "1d", 0, 0, 0.5], ["Ge", "2g", 0, 0.5, 0.8722]], "relaxed_in": "r²SCAN", "starting_structure": "a calculated one from the Alexandria database"}, "values": {"mean_charges_e": {"Sr": 1.42, "Ag": -0.43, "Sn": 0.05, "Ge": -0.39}, "charges_of_unlike_sites_e": {"Ag1": -0.31, "Ag2": -0.3, "Ag3": -0.55, "Ge1": -0.31, "Ge2": -0.44}, "mean_basin_volumes_Å3": {"Sr": 19.7, "Ag": 22.7, "Sn": 25.9, "Ge": 23.4}}, "ground_state": {"method": "r²SCAN", "program": "our DFT code", "energy_above_hull_meV_per_atom": 72, "magnetic_order": "none"}, "run_times": {"this_property": ["Our DFT code, r²SCAN single point with Bader charges (10 atoms, 384 k-points): 49 s on 4 vCPUs (AMD EPYC)."]}}